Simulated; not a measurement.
{"formula": "TiTaMoRu", "space_group": "F-43m", "property": "optical response and colour of a metal", "method": {"name": "r²SCAN", "program": "dft", "known_error": "In our tests on 21 metals, its reflectance near 633 nm missed the measured one by 4 percentage points in the median, but by 19 to 28 in copper, TiN and AuAl₂, and in an earlier test by 38 in VN."}, "notes": ["The spectrum is that of independent particles, without local fields or spin–orbit coupling. The free electrons' damping isn't calculated, but taken as 0.1 eV. The transitions between bands are smeared by 0.1 eV, and their lifetimes, which would smooth peaks and dips, are left out.", "A reflectance is a flat surface's at normal incidence, and the colour is that of its mirror reflection in daylight. They and ε are means over polarisations. The film is free-standing and has that mean ε, and the sunlight is AM1.5G. The sphere is far smaller than the wavelength, and a value for a range is a mean over photon energy. The dip is the lowest clear local minimum from 390 to 750 nm, and its place is only rough.", "The lowest plasmon is taken as the first energy at which ε₁ rises through zero with an ε₂ under 2, or under 5 if that zero is sharp. The strongest peak of energy loss can lie far higher. Over 8 eV ε₁ often grazes zero, so the plasmon can be many eV wide, and another zero could have counted. Its energy hasn't been tested against measurement."], "values": {"unscreened_plasma_energy_of_free_electrons_eV": 5.84, "lowest_plasmon_eV": 10.89, "interband_onset_eV": null, "reflectance_percent": {"450 nm": 56, "550 nm": 59, "633 nm": 62, "650 nm": 60}, "permittivity_at_633_nm": {"ε1": 7.8, "ε2": 40}, "dip_in_reflectance": {"wavelength_nm": 470, "reflectance_percent": 55}, "interband_ε2": {"0.5 eV": 34, "0.75 eV": 44, "1 eV": 38, "1.25 eV": 18, "1.5 eV": 24, "2 eV": 40, "3 eV": 26, "5 eV": 18}, "colour_CIELAB": {"L*": 82, "a*": 2, "b*": 3, "C*": 4}, "sunlight_absorbed_by_an_opaque_piece_percent": 38, "daylight_through_a_10_nm_film_percent": 14, "absorption_of_a_small_sphere_in_water_um2_per_um3": {"400 to 700 nm": 8.9, "700 to 1350 nm": 4.5}, "mean_interband_ε2_from_800_to_2500_nm": 32}, "structure": {"cell": {"a": 6.29}, "sites": [["Ti", "4a", 0, 0, 0], ["Ta", "4b", 0.5, 0.5, 0.5], ["Mo", "4c", 0.25, 0.25, 0.25], ["Ru", "4d", 0.75, 0.75, 0.75]], "relaxed_in": "r²SCAN", "starting_structure": "a calculated one from the Alexandria database"}, "ground_state": {"method": "r²SCAN", "program": "dft", "energy_above_hull_meV_per_atom": 80, "magnetic_order": "none"}, "notes_on_the_results": {"notes": ["The mean ε₁ first rises through zero at 1.29 eV, but with an ε₂ of 19 that is too damped to count as a plasmon. The lowest zero that is sharp, or has little loss, is the plasmon at 10.89 eV.", "Up to 8 eV, the mean ε₂ of the transitions between bands has local peaks of 51 at 0.8 eV and 40 at 2.0 eV. It is already over 1 at 0.3 eV, the lowest energy that is looked at, so no onset is given. A clear window, in which it stays under 1 just above the plasmon, is looked for only where the plasmon lies under 5 eV.", "Between 0.5 and 5 eV, a small sphere of it in water absorbs with its most prominent peak at 1.28 eV, where its cross-section for each volume is 6.9 μm² per μm³ and ε is −0.85 + 19i. By 5 eV that cross-section has risen further, to 29. The sphere's plasmon needs ε₁ near −3.5 and a small ε₂."]}, "run_times": {"this_property": ["r²SCAN single point with independent-particle optics (4 atoms, 1,024 k-points, 68 bands, k·p interpolation between the k-points): 27 s on 4 vCPUs (AMD EPYC)."]}}